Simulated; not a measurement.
{"formula": "GdSbO2Br2", "space_group": "P4mm", "property": "Bader charges", "method": {"name": "r²SCAN+rVV10, with Bader's analysis of the density", "program": "our DFT code", "known_error": "In our tests on over 100 crystals, our DFT code's and VASP's mean charges of an element differed by 0.01 e in the median, and by about 0.3 e at most, in perchlorates, where our DFT code's match a calculation with all the electrons."}, "notes": ["Sites are numbered by element in the order of the structure's list, and are given only where an element's atoms differ by 0.05 e or more.", "A Bader charge is not an oxidation state: in a salt it's usually smaller, and in an alloy it also counts how the atoms share the space.", "Our own script averages the atoms' charges, and gives any maximum of the density on a bond between two like atoms of a non-metal or metalloid to those atoms.", "The values leave out spin–orbit coupling.", "The remaining notes are on the crystal's structure and ground state.", "The gap in r²SCAN+rVV10 is typically 20 to 30% too narrow, by our tests.", "r²SCAN+rVV10 can choose the wrong magnetic order, or give one to a crystal that really has none."], "caution": "The crystal's structure or ground state is in some doubt; see the notes after the results.", "values": {"mean_charges_e": {"Gd": 2.1, "Sb": 1.89, "O": -1.32, "Br": -0.67}, "charges_of_unlike_sites_e": {"Br1": -0.63, "Br2": -0.72}, "mean_basin_volumes_Å3": {"Gd": 15.2, "Sb": 17.1, "O": 11.9, "Br": 30.7}}, "structure": {"cell": {"a": 3.846, "c": 7.946}, "sites": [["Gd", "1a", 0, 0, 0], ["Sb", "1b", 0.5, 0.5, 0.2985], ["O", "2c", 0.5, 0, 0.1556], ["Br", "1a", 0, 0, 0.5065], ["Br", "1b", 0.5, 0.5, 0.815]], "relaxed_in": "r²SCAN+rVV10", "starting_structure": "a calculated one, made by putting other elements into a structure from the Materials Project or the Crystallography Open Database and relaxing it with the learned potential PET-OMat"}, "ground_state": {"method": "r²SCAN+rVV10", "program": "our DFT code", "energy_above_hull_meV_per_atom": 24, "magnetic_order": "antiferromagnetic"}, "notes_on_the_results": {"notes": ["The remaining notes are on the crystal's structure and ground state.", "The crystal's relaxation moved far from the starting structure."]}, "run_times": {"this_property": ["Our DFT code, r²SCAN+rVV10 single point with Bader charges (12 atoms, 150 k-points, spin-polarised): 2.2 min on 4 vCPUs (Intel Xeon)."]}}